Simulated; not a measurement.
{"formula": "C15H8ClFO2", "space_group": "P-1", "property": "band gap under pressure", "method": {"name": "r²SCAN+rVV10, from cells of slightly less and more volume with the shape and atoms relaxed, at 0 K", "program": "dft", "known_error": "In our tests of r²SCAN on nine mostly stiff crystals without moments, the gap's dE/d ln V was on average 1.0 eV from the measured one and its dE/dP 7 meV per GPa, though a soft crystal's error per GPa can be many times that."}, "notes": ["Its molecules, chains or layers are only weakly bound to one another, so the modulus, and any slope per GPa, is rough.", "The remaining notes are on the crystal's structure and ground state.", "In a crystal of molecules, the gap in r²SCAN+rVV10 was typically 35 to 45% narrower than by G₀W₀ in our tests."], "caution": "Some of these results are doubtful; see the notes after them.", "structure": {"cell": {"a": 7.066, "b": 7.314, "c": 11.457, "alpha": 78.86, "beta": 83.01, "gamma": 77.22}, "sites": [["C", "2i", 0.0204, 0.0435, 0.1978], ["C", "2i", 0.0633, 0.7324, 0.9871], ["C", "2i", 0.1178, 0.864, 0.8901], ["C", "2i", 0.1951, 0.6404, 0.0698], ["C", "2i", 0.2245, 0.1233, 0.6961], ["C", "2i", 0.2355, 0.4592, 0.5932], ["C", "2i", 0.2511, 0.2666, 0.5892], ["C", "2i", 0.2493, 0.5933, 0.4906], ["C", "2i", 0.2844, 0.2159, 0.4762], ["C", "2i", 0.2833, 0.5342, 0.3805], ["C", "2i", 0.3029, 0.3439, 0.3718], ["C", "2i", 0.3062, 0.9044, 0.8762], ["C", "2i", 0.3563, 0.0397, 0.7752], ["C", "2i", 0.3823, 0.68, 0.0566], ["C", "2i", 0.4379, 0.8098, 0.9613], ["H", "2i", 0.0823, 0.2963, 0.0043], ["H", "2i", 0.1529, 0.5375, 0.1444], ["H", "2i", 0.2333, 0.7414, 0.4971], ["H", "2i", 0.2932, 0.6401, 0.3009], ["H", "2i", 0.3288, 0.2931, 0.2874], ["H", "2i", 0.4169, 0.1603, 0.0504], ["H", "2i", 0.4861, 0.6065, 0.121], ["H", "2i", 0.5004, 0.0722, 0.7618], ["O", "2i", 0.0423, 0.0825, 0.7075], ["O", "2i", 0.1852, 0.067, 0.1964], ["Cl", "2i", 0.1966, 0.5362, 0.7298], ["F", "2i", 0.2992, 0.0317, 0.4698]], "relaxed_in": "r²SCAN+rVV10", "starting_structure": "a measured one from the Crystallography Open Database"}, "values": {"gap_slope_with_pressure_meV_per_GPa": -73.5, "gap_slope_with_log_volume_eV": 0.96, "least_direct_gap_slope_with_log_volume_eV": 0.88, "hydrostatic_bulk_modulus_GPa": 13.1}, "ground_state": {"method": "r²SCAN+rVV10", "program": "dft", "energy_above_hull_meV_per_atom": 265, "band_gap_eV": 2.97, "magnetic_order": "none"}, "notes_on_the_results": {"notes": ["With 2% less and more volume (steps of 0.02 in ln V), and the shape and atoms relaxed, the pressure changes by +0.29 and −0.24 GPa, which is a bulk modulus of 13.1 GPa. Each 1% of volume changes a by 0.32%, b by 0.31% and c by 0.32%, and the angles too.", "The r²SCAN+rVV10 gap changes by −19 meV when squeezed and by +19 meV when stretched, so dE/d ln V is 0.96 eV and dE/dP is −73.5 meV per GPa.", "The least direct gap changes by −18 meV when squeezed and by +17 meV when stretched, so its dE/d ln V is 0.88 eV and its dE/dP is −67.1 meV per GPa.", "A slope of under 1 eV in the volume is within the method's error, so even its sign is unsure.", "The remaining notes are on the crystal's structure and ground state.", "Its volume ends 7% smaller than in the measured structure from which it began. The calculation leaves out thermal and zero-point expansion."]}, "run_times": {"this_property": ["r²SCAN+rVV10 relaxation in a fixed cell, 11 runs (54 atoms, 80 k-points): from 44 s (2 steps) to 2.6 min (10 steps) on 16 vCPUs (Intel Xeon), summing to 18 min.", "r²SCAN+rVV10 single point with band energies, 3 runs (54 atoms, 18 k-points, bands at 39 k-points): 17 to 23 s each on 16 vCPUs (Intel Xeon), summing to 57 s.", "Together these used 5.1 vCPU-hours."]}}